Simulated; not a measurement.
{"formula": "AuTeI", "space_group": "P2_1/c", "property": "relaxed structure and ground state", "method": {"name": "LDA", "program": "dft", "in_general": "The crystal is relaxed with density functional theory in a plane-wave PAW code, using LDA, the local density approximation, with spin. DFT starts from a learned potential's guess (PET-MAD or PET-OMat) where that lies near the starting structure, and from the starting structure too where the guess goes far. A few collinear magnetic orders are tried wherever a moment survives, and the relaxation keeps the starting symmetry unless such an order lowers it. All this is at 0 K, for perfectly ordered crystals, without zero-point energy, spin–orbit coupling, a Hubbard U or long-range dispersion forces.", "caveats": ["Spin–orbit coupling, which is left out, may narrow this gap. In our tests on 207 iodides, pooled over methods from PBE and r²SCAN to hybrids and G₀W₀, it took 0.2 eV off the gap in the median, and up to 0.5.", "Its PAW files were made for PBE, and in tests two programs' LDA formation energies typically differed by 0.01 eV per atom, and by 0.02 in oxides."]}, "structure": {"cell": {"a": 6.882, "b": 7.593, "c": 7.297, "beta": 105.87}, "sites": [["Au", "4e", 0.0306, 0.1375, 0.2702], ["Te", "4e", 0.1866, 0.6369, 0.9838], ["I", "4e", 0.3239, 0.0861, 0.1016]], "relaxed_in": "LDA", "starting_structure": "a measured one from the Crystallography Open Database", "before_relaxation": {"space_group": "P2_1/c", "cell": {"a": 7.313, "b": 7.624, "c": 7.255, "beta": 106.26}, "sites": [["Au", "4e", 0.0346, 0.1395, 0.263], ["Te", "4e", 0.172, 0.6301, 0.991], ["I", "4e", 0.3242, 0.0857, 0.1108]]}}, "values": {"volume_Å3_per_atom": 30.57, "density_g_per_cm3": 8.18, "formation_energy_eV_per_atom": -0.089, "band_gap_eV": 0.7, "least_direct_gap_eV": 0.71, "magnetic_order": "none"}, "measured": ["Measured at an unlisted temperature: a = 7.313 Å, b = 7.624 Å, c = 7.255 Å and β = 106.26° (Fenner and Mootz, Journal of Solid State Chemistry, 1978; COD 1510182). The relaxed volume is 5.5% smaller. In the measured cell, the relaxed fractional coordinates put every atom within 0.15 Å of its measured place."], "notes_on_the_results": {"notes": ["Relaxed AuTeI: space group P2_1/c, 12 atoms in the primitive cell, 30.57 Å³ per atom, 8.18 g/cm³", "Neighbours: Au has 3 Te (1 at 2.63, 1 at 2.65 and 1 at 2.66 Å) and 3 I (1 at 2.66, 1 at 3.41 and 1 at 3.55 Å) [AuTe₃I square, angles 79 to 99°]. Te has 3 Au (1 at 2.63, 1 at 2.65 and 1 at 2.66 Å). I has 3 Au (1 at 2.66, 1 at 3.41 and 1 at 3.55 Å). The shortest Au–Au distance is 3.82 Å.", "The strongest bonds, judged by their lengths, form layers, and the shortest contact between those is I–I at 3.43 Å.", "DFT ends in this structure both from the starting structure and from a learned potential's guess.", "Formation energy: −0.089 eV per atom, from fcc Au (space group Fm-3m), trigonal Te (space group P3_121) and solid I₂ (space group Cmce).", "Magnetism: no moments survive from a start with parallel spins.", "Band gap (LDA): 0.70 eV, indirect, from the zone-boundary point k = (0.5, 0, 0) to a point near k = (0.5, 0, −0.21). At their nearest, the two edges' k-points lie 0.19 Å⁻¹ apart. The least direct gap is 0.71 eV, at the zone-boundary point k = (0.5, 0, 0). Spin–orbit coupling, which is left out, may narrow this gap. In our tests on 207 iodides, pooled over methods from PBE and r²SCAN to hybrids and G₀W₀, it took 0.2 eV off the gap in the median, and up to 0.5. Here k is in the reciprocal axes of the conventional cell."]}, "run_times": {"this_calculation": ["LDA single point, 4 runs (12 atoms): from 18 s (24 k-points, spin-polarised) to 70 s (128 k-points) on 4 vCPUs, summing to 2.7 min.", "LDA relaxation, 4 runs (12 atoms): from 19 s (30 k-points, 7 steps) to 2.4 min (48 k-points, 7 steps) on 4 vCPUs, summing to 4.5 min.", "LDA relaxation (12 atoms, 120 k-points, 2 steps): 9 s on 16 vCPUs (Intel Xeon).", "LDA single point with band energies, 2 runs (12 atoms, 60 k-points): 10 s (bands at 80 k-points) and 12 s (bands at 127 k-points) on 16 vCPUs.", "Together these used 37 vCPU-minutes."]}}